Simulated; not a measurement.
{"material": "Ba₀.₅Sr₀.₅HfO₃/KTaO₃ on SrHf₀.₅Sn₀.₅O₃(001)", "family": "junctions of perovskite oxides", "design": {"substrate": "SrHf0.5Sn0.5O3", "face": "001", "first": "Ba0.5Sr0.5HfO3", "second": "KTaO3"}, "junction": "Ba₀.₅Sr₀.₅HfO₃/KTaO₃ on SrHf₀.₅Sn₀.₅O₃(001)", "structure": "perovskite", "substrate": "SrHf₀.₅Sn₀.₅O₃", "face": "(001)", "method": {"program": "dft", "version": "0.2.0 for most permittivities and relaxations of superlattices", "settings": "PAW at 520 eV. Each layer is relaxed in r²SCAN as a strained bulk crystal. Its band edges are those of a dielectric-dependent hybrid, which is PBE0 with its share of exact exchange set once to the inverse of the layer's electronic permittivity in r²SCAN. r²SCAN adds the shifts from a finer k-mesh and from spin–orbit coupling. The potentials at the atoms of an r²SCAN superlattice line up the two layers, whose middles are held while the interfaces relax, and the barriers are the mean of its two interfaces'."}, "check_against_measurements": {"summary": "The barrier for holes was compared with five measured junctions (Schafranek et al., 2011; Treske et al., 2015; Baniecki et al., 2017; Kim et al., 2019; Hoffmann et al., 2026), which are too few for a verdict. Two of the five are photoemission values that their authors think 0.3 and 0.4 eV too small, and two more junctions were left out since laboratories disagree. Its mean error was 0.58 eV in a value, more than the measured values' mean size of 0.34 eV, and 0.43 eV in a change between two junctions, which beats predicting no change (0.73 eV) only through one of the five. Two barriers calculated as 1.1 eV were measured as 0.16 and 0.30 eV, and one calculated as −0.54 eV as 0.15 eV. HSE06, which hadn't been chosen beforehand, did better on the same five, with 0.37 eV in a value and 0.16 eV in a change. The barrier for electrons did worse than predicting no change, with a mean error of 1.2 eV on six junctions, whose values were derived from valence offsets and gaps, or from tunnelling fits that their authors call underestimates (Kim et al., 2017 and 2019; Cho et al., 2021). Alloys and the gaps are unchecked.", "properties": {"barrier for holes": {"bar": "missed, with too few cases, an error in a change of 0.43 eV, against a bar of 0.35 and 0.73 for predicting no change, and an error in a value of 0.58 eV, against a bar of 0.17", "least_change_taken_as_resolved": "0.75 eV"}}, "failed": {"barrier for electrons": "an error in a change of 0.83 eV, against a bar of 0.13 and 0.27 for predicting no change"}}, "warnings": "An alloy is one small ordered cell, the interfaces are undoped, and the atoms don't vibrate. Whether a layer could be grown, or would relax its strain, separate or take another structure, is untested. Each bulk layer keeps a centre of inversion, so a ferroelectric is calculated unpolarised. The superlattice's free planes can polarise. In five junctions with a titanate, barring their moves in the plane changed the r²SCAN line-up by up to 0.05 eV. Relaxed in the DFT code's r²SCAN, eleven alloys' lattice constants lay from 0.1% below to 0.8% above the interpolated ones, so an alloy's strains can be out by that much. Two B cations in equal amounts are in rock-salt order, whose gap may be far from a random alloy's. The layers share an AO plane at one interface and a BO₂ plane at the other, and the barriers are the mean of the two. Those planes leave no charge even where the cations' valences differ, so any electron gas is left out.", "definitions": "The barrier for electrons is the second layer's conduction edge less the first's, and that for holes is the first's valence edge less the second's. Of the four methods, the last is the result, and the only one that the check against measurements speaks of. The substrate only sets the lattice in the plane. Strain is positive under tension, against a lattice that in an alloy is interpolated linearly between calculated ones.", "barriers_from_the_first_layer_into_the_second_eV": {"r²SCAN": {"electrons": -1.841, "holes": -0.162}, "HSE06": {"electrons": -1.881, "holes": -0.18}, "dielectric-dependent hybrid": {"electrons": -1.983, "holes": -0.397}, "that hybrid with spin–orbit coupling": {"electrons": -2.035, "holes": -0.36}}, "calculated_alignment": "straddling (type I)", "layers": [{"material": "Ba₀.₅Sr₀.₅HfO₃", "is_an_ordered_model_of_an_alloy": true, "strains_along_the_cell_vectors_in_the_plane_percent": [-1.59, -1.59], "principal_strains_in_the_plane_percent": [-1.59, -1.59], "strain_along_the_growth_percent": 1.58, "mean_bonds_A": {"Hf–O": 2.074}, "mean_B_O_B_angles_degrees": {"in the plane": 161.0, "across the plane": 180.0}, "electronic_permittivity_r2scan": 4.23, "share_of_exact_exchange": 0.237, "orbitals_of_the_edges_r2scan": {"valence": {"O 2p": 0.995}, "conduction": {"O 2p": 0.02, "Hf 5d": 0.979}}, "gap_eV": {"r²SCAN": 4.491, "HSE06": 5.492, "dielectric-dependent hybrid": 6.129, "that hybrid with spin–orbit coupling": 6.008}, "structure_before_relaxing_A": {"symbols": ["O", "O", "O", "O", "O", "O", "O", "O", "O", "O", "O", "O", "Hf", "Hf", "Hf", "Hf", "Ba", "Sr", "Ba", "Sr"], "cell": [[5.751, 0.0, 0.0], [0.0, 5.751, 0.0], [0.0, 0.0, 8.343925]], "positions": [[1.293975, 1.581525, -0.208615], [4.169475, 1.293975, 0.208615], [1.581525, 4.457025, -0.208615], [4.457025, 4.169475, 0.208615], [0.287527, 0.0, 2.085981], [2.587973, 2.8755, 2.085981], [1.581525, 1.293975, 4.380578], [4.457025, 1.581525, 3.963348], [1.293975, 4.169475, 4.380578], [4.169475, 4.457025, 3.963348], [-0.287527, 0.0, 6.257944], [3.163027, 2.8755, 6.257944], [0.0, 0.0, 0.0], [2.8755, 2.8755, 0.0], [0.0, 0.0, 4.171963], [2.8755, 2.8755, 4.171963], [2.8755, 0.0, 2.085981], [0.0, 2.8755, 2.085981], [2.8755, 0.0, 6.257944], [0.0, 2.8755, 6.257944]]}, "structure_after_relaxing_A": {"symbols": ["O", "O", "O", "O", "O", "O", "O", "O", "O", "O", "O", "O", "Hf", "Hf", "Hf", "Hf", "Ba", "Sr", "Ba", "Sr"], "cell": [[5.751, 0.0, 0.0], [0.0, 5.751, 0.0], [0.0, -0.001206, 8.394461]], "positions": [[1.177513, 1.696747, 8.393876], [4.091657, 1.21611, 0.000159], [1.659343, 4.533684, 8.394302], [4.573487, 4.053047, 0.000585], [0.000428, -0.000301, 2.098615], [2.874661, 2.875199, 2.098615], [1.659343, 1.215507, 4.19739], [4.573487, 1.69735, 4.196646], [1.177513, 4.052444, 4.197815], [4.091657, 4.534287, 4.197071], [5.750572, -0.000904, 6.295846], [2.876339, 2.874596, 6.295846], [0.0, 0.0, -0.0], [2.8755, 2.8755, 0.0], [0.0, -0.000603, 4.197231], [2.8755, 2.874897, 4.197231], [2.875588, -0.000301, 2.098615], [0.000942, 2.875199, 2.098615], [2.875412, -0.000904, 6.295846], [-0.000942, 2.874596, 6.295846]]}}, {"material": "KTaO₃", "is_an_ordered_model_of_an_alloy": false, "strains_along_the_cell_vectors_in_the_plane_percent": [1.91, 1.91], "principal_strains_in_the_plane_percent": [1.91, 1.91], "strain_along_the_growth_percent": -0.65, "mean_bonds_A": {"Ta–O": 2.016}, "mean_B_O_B_angles_degrees": {"in the plane": 180.0, "across the plane": 180.0}, "electronic_permittivity_r2scan": 4.97, "share_of_exact_exchange": 0.201, "orbitals_of_the_edges_r2scan": {"valence": {"O 2p": 1.0}, "conduction": {"Ta 5d": 1.0}}, "gap_eV": {"r²SCAN": 2.488, "HSE06": 3.431, "dielectric-dependent hybrid": 3.749, "that hybrid with spin–orbit coupling": 3.614}, "structure_before_relaxing_A": {"symbols": ["O", "O", "O", "O", "O", "O", "O", "O", "O", "O", "O", "O", "Ta", "Ta", "Ta", "Ta", "K", "K", "K", "K"], "cell": [[5.751, 0.0, 0.0], [0.0, 5.751, 0.0], [0.0, 0.0, 7.889744]], "positions": [[1.293975, 1.581525, -0.197254], [4.169475, 1.293975, 0.197254], [1.581525, 4.457025, -0.197254], [4.457025, 4.169475, 0.197254], [0.287535, 0.0, 1.972436], [2.587965, 2.8755, 1.972436], [1.293975, 1.581525, 4.142126], [4.169475, 1.293975, 3.747618], [1.581525, 4.457025, 4.142126], [4.457025, 4.169475, 3.747618], [-0.287535, 0.0, 5.917308], [3.163035, 2.8755, 5.917308], [0.0, 0.0, 0.0], [2.8755, 2.8755, 0.0], [0.0, 0.0, 3.944872], [2.8755, 2.8755, 3.944872], [2.8755, 0.0, 1.972436], [0.0, 2.8755, 1.972436], [2.8755, 0.0, 5.917308], [0.0, 2.8755, 5.917308]]}, "structure_after_relaxing_A": {"symbols": ["O", "O", "O", "O", "O", "O", "O", "O", "O", "O", "O", "O", "Ta", "Ta", "Ta", "Ta", "K", "K", "K", "K"], "cell": [[5.751, 0.0, 0.0], [0.0, 5.751, 0.0], [0.0, 0.0, 7.928194]], "positions": [[1.437761, 1.437739, 7.928174], [4.313261, 1.437761, 1.9e-05], [1.437739, 4.313239, 7.928174], [4.313239, 4.313261, 1.9e-05], [6e-06, 2.2e-05, 1.982048], [2.875494, 2.875522, 1.982048], [1.437761, 1.437739, 3.964116], [4.313261, 1.437761, 3.964077], [1.437739, 4.313239, 3.964116], [4.313239, 4.313261, 3.964077], [5.750994, -2.2e-05, 5.946145], [2.875506, 2.875478, 5.946145], [-0.0, 0.0, 0.0], [2.8755, 2.8755, 0.0], [-0.0, 0.0, 3.964097], [2.8755, 2.8755, 3.964097], [2.875525, 3.4e-05, 1.982048], [-2.5e-05, 2.875534, 1.982048], [2.875475, -3.4e-05, 5.946145], [2.5e-05, 2.875466, 5.946145]]}}], "superlattice": {"thicknesses_A": {"Ba₀.₅Sr₀.₅HfO₃": 23.1, "KTaO₃": 25.8}, "atoms_held": [1, 3, 6, 8, 11, 14, 17, 20, 23, 26, 29, 31, 34, 36, 39, 42, 45, 48, 51, 53, 56, 59, 63, 66, 70, 73, 76, 79, 82, 85, 89, 92, 95, 98, 102, 105, 108, 111, 115, 118], "structure_before_relaxing_A": {"symbols": ["O", "O", "O", "O", "O", "O", "O", "O", "O", "O", "O", "O", "O", "O", "O", "O", "O", "O", "O", "O", "O", "O", "O", "O", "O", "O", "O", "O", "O", "O", "O", "O", "O", "Hf", "Hf", "Hf", "Hf", "Hf", "Hf", "Hf", "Hf", "Hf", "Hf", "Hf", "Ba", "Ba", "Ba", "Sr", "Sr", "Sr", "Ba", "Ba", "Sr", "Sr", "Sr", "O", "O", "O", "O", "O", "O", "O", "O", "O", "O", "O", "O", "O", "O", "O", "O", "O", "O", "O", "O", "O", "O", "O", "O", "O", "O", "O", "O", "O", "O", "O", "O", "O", "O", "O", "O", "O", "O", "O", "Ta", "Ta", "Ta", "Ta", "Ta", "Ta", "Ta", "Ta", "Ta", "Ta", "Ta", "Ta", "Ta", "K", "K", "K", "K", "K", "K", "K", "K", "K", "K", "K", "K", "K"], "cell": [[5.751, 0.0, 0.0], [0.0, 5.751, 0.0], [0.0, -0.003316, 48.851398]], "positions": [[1.177513, 1.694636, 48.850813], [1.177513, 1.696747, 8.393876], [1.177513, 1.695541, 16.788337], [4.091657, 1.214904, 8.39462], [4.091657, 1.213698, 16.789081], [1.659343, 4.531573, 48.851239], [1.659343, 4.533684, 8.394302], [1.659343, 4.532478, 16.788763], [4.573487, 4.051841, 8.395046], [4.573487, 4.050635, 16.789507], [0.000428, 5.750699, 2.098615], [0.000428, 5.749493, 10.493076], [0.000428, 5.748287, 18.887537], [2.874661, 2.875199, 2.098615], [2.874661, 2.873993, 10.493076], [2.874661, 2.872787, 18.887537], [1.659343, 1.215507, 4.19739], [1.659343, 1.214301, 12.591851], [1.659343, 1.213095, 20.986312], [4.573487, 1.69735, 4.196646], [4.573487, 1.696144, 12.591107], [4.573487, 1.694938, 20.985568], [1.177513, 4.052444, 4.197815], [1.177513, 4.051238, 12.592276], [1.177513, 4.050032, 20.986737], [4.091657, 4.534287, 4.197071], [4.091657, 4.533081, 12.591532], [4.091657, 4.531875, 20.985993], [5.750572, 5.750096, 6.295846], [5.750572, 5.74889, 14.690307], [2.876339, 2.874596, 6.295846], [2.876339, 2.87339, 14.690307], [2.876339, 2.872184, 23.084768], [0.0, -0.0, -0.0], [0.0, 5.749794, 8.394461], [0.0, 5.748588, 16.788922], [2.8755, 2.874294, 8.394461], [2.8755, 2.873088, 16.788922], [0.0, 5.750397, 4.197231], [0.0, 5.749191, 12.591692], [0.0, 5.747985, 20.986153], [2.8755, 2.874897, 4.197231], [2.8755, 2.873691, 12.591692], [2.8755, 2.872485, 20.986153], [2.875588, 5.750699, 2.098615], [2.875588, 5.749493, 10.493076], [2.875588, 5.748287, 18.887537], [0.000942, 2.875199, 2.098615], [0.000942, 2.873993, 10.493076], [0.000942, 2.872787, 18.887537], [2.875412, 5.750096, 6.295846], [2.875412, 5.74889, 14.690307], [5.750058, 2.874596, 6.295846], [5.750058, 2.87339, 14.690307], [5.750058, 2.872184, 23.084768], [1.437761, 1.434423, 25.066797], [1.437761, 1.434423, 32.994991], [1.437761, 1.434423, 40.923185], [4.313261, 1.434445, 25.066836], [4.313261, 1.434445, 32.99503], [4.313261, 1.434445, 40.923224], [4.313261, 1.437761, 1.9e-05], [1.437739, 4.309923, 25.066797], [1.437739, 4.309922, 32.994991], [1.437739, 4.309922, 40.923185], [4.313239, 4.309944, 25.066836], [4.313239, 4.309944, 32.99503], [4.313239, 4.309944, 40.923224], [4.313239, 4.313261, 1.9e-05], [6e-06, 5.747706, 27.048865], [6e-06, 5.747706, 34.977059], [6e-06, 5.747706, 42.905253], [2.875494, 2.872206, 27.048865], [2.875494, 2.872206, 34.977059], [2.875494, 2.872206, 42.905253], [1.437761, 1.434423, 29.030933], [1.437761, 1.434423, 36.959127], [1.437761, 1.434423, 44.887321], [4.313261, 1.434445, 29.030894], [4.313261, 1.434445, 36.959088], [4.313261, 1.434445, 44.887282], [1.437739, 4.309922, 29.030933], [1.437739, 4.309922, 36.959127], [1.437739, 4.309922, 44.887321], [4.313239, 4.309944, 29.030894], [4.313239, 4.309944, 36.959088], [4.313239, 4.309944, 44.887282], [5.750994, 5.747662, 23.084768], [5.750994, 5.747662, 31.012962], [5.750994, 5.747662, 38.941156], [5.750994, 5.747662, 46.86935], [2.875506, 2.872162, 31.012962], [2.875506, 2.872162, 38.941156], [2.875506, 2.872162, 46.86935], [0.0, 5.747684, 25.066817], [0.0, 5.747684, 32.995011], [0.0, 5.747684, 40.923205], [2.8755, 2.872184, 25.066817], [2.8755, 2.872184, 32.995011], [2.8755, 2.872184, 40.923205], [2.8755, 2.8755, 0.0], [0.0, 5.747684, 29.030914], [0.0, 5.747684, 36.959108], [0.0, 5.747684, 44.887302], [2.8755, 2.872184, 29.030914], [2.8755, 2.872184, 36.959108], [2.8755, 2.872184, 44.887302], [2.875525, 5.747718, 27.048865], [2.875525, 5.747718, 34.977059], [2.875525, 5.747718, 42.905253], [5.750975, 2.872218, 27.048865], [5.750975, 2.872218, 34.977059], [5.750975, 2.872218, 42.905253], [2.875475, 5.74765, 23.084768], [2.875475, 5.74765, 31.012962], [2.875475, 5.74765, 38.941156], [2.875475, 5.74765, 46.86935], [2.5e-05, 2.87215, 31.012962], [2.5e-05, 2.87215, 38.941156], [2.5e-05, 2.87215, 46.86935]]}, "structure_after_relaxing_A": {"symbols": ["O", "O", "O", "O", "O", "O", "O", "O", "O", "O", "O", "O", "O", "O", "O", "O", "O", "O", "O", "O", "O", "O", "O", "O", "O", "O", "O", "O", "O", "O", "O", "O", "O", "Hf", "Hf", "Hf", "Hf", "Hf", "Hf", "Hf", "Hf", "Hf", "Hf", "Hf", "Ba", "Ba", "Ba", "Sr", "Sr", "Sr", "Ba", "Ba", "Sr", "Sr", "Sr", "O", "O", "O", "O", "O", "O", "O", "O", "O", "O", "O", "O", "O", "O", "O", "O", "O", "O", "O", "O", "O", "O", "O", "O", "O", "O", "O", "O", "O", "O", "O", "O", "O", "O", "O", "O", "O", "O", "O", "Ta", "Ta", "Ta", "Ta", "Ta", "Ta", "Ta", "Ta", "Ta", "Ta", "Ta", "Ta", "Ta", "K", "K", "K", "K", "K", "K", "K", "K", "K", "K", "K", "K", "K"], "cell": [[5.751, 0.0, 0.0], [0.0, 5.751, 0.0], [0.0, -0.003316, 48.851398]], "positions": [[1.439378, 1.506419, 48.99208], [1.177513, 1.696747, 8.393876], [1.175182, 1.700012, 16.791535], [4.091657, 1.214904, 8.39462], [4.085919, 1.208684, 16.790741], [1.484718, 4.286147, 48.988529], [1.659343, 4.533684, 8.394302], [1.663009, 4.536859, 16.804632], [4.573487, 4.051841, 8.395046], [4.576853, 4.049438, 16.783851], [-0.002843, 5.760155, 2.114873], [0.000428, 5.749493, 10.493076], [-0.012372, 5.757756, 18.893146], [2.880231, 2.877057, 2.077807], [2.874661, 2.873993, 10.493076], [2.898114, 2.870848, 18.892536], [1.657413, 1.22229, 4.198727], [1.659343, 1.214301, 12.591851], [1.606382, 1.272482, 20.969094], [4.570148, 1.697801, 4.195965], [4.573487, 1.696144, 12.591107], [4.556724, 1.680288, 21.00656], [1.18358, 4.05642, 4.188003], [1.177513, 4.051238, 12.592276], [1.204504, 4.079455, 20.961636], [4.094538, 4.530653, 4.200186], [4.091657, 4.533081, 12.591532], [4.153906, 4.476172, 20.990303], [5.752299, 5.749274, 6.296838], [5.750572, 5.74889, 14.690307], [2.873439, 2.876375, 6.290321], [2.876339, 2.87339, 14.690307], [2.864229, 2.864509, 23.112549], [0.000161, -0.008375, 0.027556], [0.0, 5.749794, 8.394461], [-0.000428, 5.7505, 16.792678], [2.8755, 2.874294, 8.394461], [2.877431, 2.873107, 16.792766], [0.000129, 5.750371, 4.199529], [0.0, 5.749191, 12.591692], [0.00194, 5.761129, 20.975791], [2.876754, 2.874559, 4.199692], [2.8755, 2.873691, 12.591692], [2.875345, 2.877493, 20.975742], [2.875379, 5.746566, 2.087919], [2.875588, 5.749493, 10.493076], [2.876261, 5.747593, 18.920921], [0.000169, 2.868945, 2.086755], [0.000942, 2.873993, 10.493076], [-0.004373, 2.878011, 18.906154], [2.875534, 5.750506, 6.295722], [2.875412, 5.74889, 14.690307], [5.752953, 2.875636, 6.294485], [5.750058, 2.87339, 14.690307], [5.734929, 2.955531, 22.973553], [1.39534, 1.4506, 25.027989], [1.437761, 1.434423, 32.994991], [1.456727, 1.458283, 40.922357], [4.334509, 1.429403, 25.021685], [4.313261, 1.434445, 32.99503], [4.294394, 1.458586, 40.9223], [4.26302, 1.460774, 0.131373], [1.432694, 4.277994, 25.046241], [1.437739, 4.309922, 32.994991], [1.421188, 4.330856, 40.92509], [4.32527, 4.26846, 25.031165], [4.313239, 4.309944, 32.99503], [4.329217, 4.331611, 40.925177], [4.313162, 4.242034, 0.137125], [0.01396, 5.735719, 27.041606], [6e-06, 5.747706, 34.977059], [-0.000197, 5.785032, 42.897241], [2.894293, 2.853799, 27.043469], [2.875494, 2.872206, 34.977059], [2.875292, 2.898708, 42.909722], [1.455652, 1.452194, 29.025928], [1.437761, 1.434423, 36.959127], [1.462241, 1.454093, 44.886654], [4.335221, 1.417719, 29.026686], [4.313261, 1.434445, 36.959088], [4.290029, 1.456893, 44.887716], [1.460734, 4.293907, 29.023084], [1.437739, 4.309922, 36.959127], [1.423138, 4.320737, 44.88514], [4.330583, 4.329139, 29.02563], [4.313239, 4.309944, 36.959088], [4.326898, 4.322909, 44.88644], [5.765105, 5.688305, 23.114703], [5.766875, 5.745523, 31.008933], [5.750994, 5.747662, 38.941156], [5.752921, 5.776545, 46.827273], [2.890671, 2.870833, 31.009275], [2.875506, 2.872162, 38.941156], [2.873385, 2.886624, 46.8997], [-0.013684, 5.857819, 25.045432], [0.0, 5.747684, 32.995011], [-0.000254, 5.617349, 40.930378], [2.859088, 2.980677, 25.045682], [2.8755, 2.872184, 32.995011], [2.875194, 2.743368, 40.92278], [2.875671, 2.868375, 0.021068], [-0.131396, 5.753426, 29.026342], [0.0, 5.747684, 36.959108], [0.000785, 5.608673, 44.894162], [2.744305, 2.87726, 29.025813], [2.8755, 2.872184, 36.959108], [2.875161, 2.740484, 44.878699], [2.833308, 5.779736, 27.045006], [2.875525, 5.747718, 34.977059], [2.875572, 5.677319, 42.90353], [5.708391, 2.902891, 27.059335], [5.750975, 2.872218, 34.977059], [5.750537, 2.798651, 42.904161], [2.876, 5.786769, 23.028235], [2.840658, 5.748959, 31.021108], [2.875475, 5.74765, 38.941156], [2.87625, 5.70594, 46.866358], [-0.03465, 2.873823, 31.02178], [2.5e-05, 2.87215, 38.941156], [-0.001065, 2.826048, 46.874141]]}}, "run_times": ["r²SCAN relaxation of a strained layer in the DFT code, 4 runs (20 atoms): 34 to 66 s each on 16 vCPUs (AMD EPYC, Intel Xeon).", "r²SCAN bands and permittivity of a strained layer in the DFT code, 2 runs (20 atoms): 43 to 88 s each on 16 vCPUs (AMD EPYC).", "r²SCAN, HSE06, dielectric-dependent hybrid and spin–orbit levels of a strained layer in the DFT code, 2 runs (20 atoms): 59 to 180 s each on 16 vCPUs (AMD EPYC).", "r²SCAN relaxation of the superlattice (120 atoms): 238 s on 16 vCPUs (AMD EPYC)."]}